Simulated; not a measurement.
{"formula": "K2AgGaF6", "space_group": "Fm-3m", "property": "band gap", "method": {"name": "HSE06, without phonons or spin–orbit coupling, but for the values that name the coupling", "program": "dft"}, "values": {"band_gap_eV": 4.27, "gap_type": "direct", "valence_top_at": "Γ", "conduction_bottom_at": "Γ", "least_direct_gap_eV": 4.27, "band_gap_with_spin_orbit_eV": 4.22}, "structure": {"cell": {"a": 8.508}, "sites": [["K", "8c", 0.25, 0.25, 0.25], ["Ag", "4a", 0, 0, 0], ["Ga", "4b", 0.5, 0.5, 0.5], ["F", "24e", 0.278, 0, 0]], "relaxed_in": "r²SCAN", "starting_structure": "a calculated one from the Materials Project"}, "ground_state": {"method": "r²SCAN", "program": "dft", "energy_above_hull_meV_per_atom": 12, "band_gap_eV": 2.84, "magnetic_order": "none"}, "notes_on_the_results": {"notes": ["The valence bands are as high at X, to within 0.01 eV.", "The gap with spin–orbit coupling is HSE06's, less the 0.05 eV that the coupling takes from the gap in r²SCAN on this structure."], "on_the_method": {"known_error": "In our tests on ten ionic halides to which it gave 4 to 6 eV, HSE06 was 1.1 to 2.6 eV narrower than the measured band gap."}}, "run_times": {"this_property": ["HSE06 single point (10 atoms, 4×4×4 k-mesh): 8 s on 16 vCPUs (AMD EPYC).", "r²SCAN+SOC single point with band energies (10 atoms, 4×4×4 k-mesh, with a search for the band edges over many further k-points): 4 s on 16 vCPUs (AMD EPYC).", "Together these used 3.2 vCPU-minutes.", "Of these, the runs added for a study of the band edges with spin–orbit coupling (methods run: r²SCAN+SOC) used 64 vCPU-seconds.", "A calculation may also rest on runs that weren't added for it."]}}